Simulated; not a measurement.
{"formula": "CuInO2", "space_group": "R-3m", "property": "vacancy", "of": {"defect": "Cu vacancy", "charge": 0}, "method": {"name": "r²SCAN supercell, relaxed in a fixed cell", "program": "dft", "known_error": "In 25 pure metals the vacancy's energy was 0.3 eV from the measured one on average and up to 1.1 eV off, and five vacancies other than O's in compounds with a gap were 0.2 to 1.1 eV too low; no alloy or metallic compound was checked, and of magnetic compounds only two oxides, whose O vacancies were 0.3 and 0.9 eV too high."}, "notes": ["It is in a supercell of 72 atoms that repeats every 10.1 Å.", "Only the neutral defect was calculated, though in a crystal with a gap a charged one may cost less.", "The remaining notes are on the crystal's structure and ground state.", "r²SCAN binds monovalent Cu in oxides too weakly against divalent Cu and the metal, by about 0.1 eV for each Cu atom in our test against measurement. So it makes Cu₂O unstable against CuO and Cu, though the real one is stable.", "r²SCAN puts Cu's and Ag's filled d levels too high, so such a compound's gap is typically 0.8 to 1.5 eV too narrow, and can close."], "caution": "Some of these results are doubtful; see the notes after them.", "structure": {"cell": {"a": 3.307, "c": 17.318}, "sites": [["Cu", "3a", 0, 0, 0], ["In", "3b", 0, 0, 0.5], ["O", "6c", 0, 0, 0.1056]], "relaxed_in": "r²SCAN", "starting_structure": "a measured one from the Crystallography Open Database"}, "values": {"formation_energy_with_its_atom_put_in_its_element_eV": 1.17, "the_same_with_no_atom_moved_eV": 1.57, "element_as": "fcc Cu (space group Fm-3m)", "change_of_net_moment_muB": 1.0}, "ground_state": {"method": "r²SCAN", "program": "dft", "energy_above_hull_meV_per_atom": 21, "magnetic_order": "none"}, "notes_on_the_results": {"notes": ["Relaxing moves the nearest atoms: 2 O by 0.04 Å outwards.", "The crystal's gap in r²SCAN is 0.68 eV, and the vacancy leaves 1.0 holes in the valence band or near it. Electrons or holes crowd the band of so small a cell, and an estimate of that, 0.02 eV, has been taken off the energy.", "Many real oxides, nitrides and halides trap a hole on one or two anions beside a cation's vacancy, and a functional without exact exchange tends to spread it. So such a vacancy's empty levels may lie much deeper in the gap, and nothing here shows that it is a shallow acceptor.", "A learned potential (PET-OMat) gave DFT its first guess, and found no other low minimum by pushing the atoms around this vacancy. A further starting structure for DFT had a new bond between two of the vacancy's anions. That gave no clearly lower form.", "The crystal lies above a mixture that has elemental Cu, so Cu's chemical potential in it may be above the element's, which would raise the energy by as much."]}, "run_times": {"this_property": ["The learned potential PET-OMat, relaxations of a supercell with a vacancy (71 atoms, 1 defect position): 58 s on 16 vCPUs (AMD EPYC).", "r²SCAN relaxation in a fixed cell, 5 runs (12 k-points): from 33 s (71 atoms, 5 steps) to 67 s (71 atoms, 9 steps) on 16 vCPUs (AMD EPYC), summing to 3.9 min.", "r²SCAN single point, 6 runs (71 atoms, spin-polarised): from 37 s (12 k-points) to 2.1 min (48 k-points) on 16 vCPUs, summing to 6.6 min.", "r²SCAN single point, 2 runs (4 atoms): 8 s (216 k-points) and 20 s (864 k-points) on 4 vCPUs (AMD EPYC).", "Together these used 3.1 vCPU-hours.", "Its runs, timed or not, include those on the perfect crystal, but not any shared ones behind its element's energy."]}}